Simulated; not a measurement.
{"formula": "Ti5Pd4Cu", "space_group": "Pmmm", "property": "magnetic moments under pressure", "method": {"name": "r²SCAN, from cells of slightly less and more volume with the shape and atoms relaxed, at 0 K", "program": "dft", "known_error": "In our tests of r²SCAN on three strongly magnetic metals, the net moment's fall with pressure was within 12% of the measured one in two of them, but three times too small in YFe₂, and in 29 crystals whose d ln m/d ln V was 1 or more, another meta-GGA found no magnetic order in half, and typically differed by a factor of two in the rest."}, "notes": ["The remaining notes are on the crystal's structure and ground state.", "r²SCAN can give a metal moments that are too large, or that the real one lacks, and can choose the wrong order."], "caution": "The crystal's structure or ground state is in some doubt; see the notes after the results.", "values": {"log_moment_slope_with_log_volume": 1.53, "hydrostatic_bulk_modulus_GPa": 155}, "structure": {"cell": {"a": 2.823, "b": 3.844, "c": 13.976}, "sites": [["Ti", "1a", 0, 0, 0], ["Ti", "2q", 0, 0, 0.2019], ["Ti", "2q", 0, 0, 0.4064], ["Pd", "2t", 0.5, 0.5, 0.1015], ["Pd", "2t", 0.5, 0.5, 0.3048], ["Cu", "1h", 0.5, 0.5, 0.5]], "relaxed_in": "r²SCAN", "starting_structure": "a calculated one from the Alexandria database"}, "ground_state": {"method": "r²SCAN", "program": "dft", "energy_above_hull_meV_per_atom": 49, "magnetic_order": "antiferromagnetic", "kind_of_order_is_decided_in_this_method": false}, "notes_on_the_results": {"notes": ["With 2% less and more volume (steps of 0.02 in ln V), and the shape and atoms relaxed, in the same magnetic order, the pressure changes by +3.25 and −2.97 GPa, which is a bulk modulus of 155 GPa. Each 1% of volume changes a by 0.37%, b by 0.21% and c by 0.41%.", "The integral of the spin density's size, which is 0.42 μB per atom, changes by −3.02% when squeezed and by +3.08% when stretched, so d ln m/d ln V is 1.53.", "The remaining notes are on the crystal's structure and ground state.", "The crystal's relaxation began in space group P4/mmm with 10 atoms in the primitive cell, and didn't keep that symmetry.", "The magnetic order is undecided, since the lowest states are too close to rank with confidence."]}, "run_times": {"this_property": ["r²SCAN relaxation in a fixed cell, 8 runs (20 atoms, 324 k-points, spin-polarised): from 72 s (2 steps) to 2.5 min (3 steps) on 16 vCPUs, summing to 13 min."]}}